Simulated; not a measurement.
{"formula": "Ge3As2Te6", "space_group": "R-3m", "property": "lattice thermal conductivity", "of": {"temperature_K": 300}, "method": {"name": "harmonic phonons by finite displacements in r²SCAN+rVV10", "program": "Our DFT code for the forces and phonopy 4.13 for the interpolation, with our own scripts for the force constants and sums", "known_error": "In our tests of r²SCAN, 11 of 136 crystals with a measured structure had an imaginary mode, and in 7 crystals whose lowest mode was at 20i to 73i cm⁻¹, VASP's lay within 9 cm⁻¹ of it."}, "notes": ["The values leave out spin–orbit coupling.", "The remaining notes are on the crystal's structure and ground state.", "The ground state's two gaps alone don't show whether spin–orbit coupling has inverted the bands.", "With spin–orbit coupling a gap in r²SCAN+rVV10 is usually too narrow, unless the bands are inverted, so it needn't be nearer the real one than the gap without."], "caution": "Some of these results are doubtful; see the notes after them.", "structure": {"cell": {"a": 4.131, "c": 60.477}, "sites": [["Ge", "3a", 0, 0, 0], ["Ge", "6c", 0, 0, 0.2754], ["As", "6c", 0, 0, 0.4499], ["Te", "6c", 0, 0, 0.086], ["Te", "6c", 0, 0, 0.1914], ["Te", "6c", 0, 0, 0.362]], "relaxed_in": "r²SCAN+rVV10", "starting_structure": "a calculated one from the Materials Project"}, "values": {"conductivity_W_per_m_K": null}, "ground_state": {"method": "r²SCAN+rVV10", "program": "our DFT code", "energy_above_hull_meV_per_atom": 34, "magnetic_order": "none"}, "notes_on_the_results": {"notes": ["No conductivity was calculated, since the Boltzmann equation needs every phonon to be real.", "There are imaginary modes at 4 of the 4 wavevectors that were calculated. The lowest calculated mode is 85i cm⁻¹ at Γ. It has 36% of its kinetic energy on Ge, 33% on Te and 31% on As, and moves the atoms mostly perpendicular to c. So the crystal would distort at 0 K, unless zero-point motion prevents it. Heat can make such a structure stable, which harmonic phonons can't show.", "The remaining notes are on the crystal's structure and ground state.", "In r²SCAN+rVV10, a gap as narrow as this crystal's is often half the real one, or less."]}, "run_times": {"this_property": ["Our DFT code, r²SCAN+rVV10 single point (11 atoms, 200 k-points): 13 s on 4 vCPUs (AMD EPYC).", "Our DFT code, r²SCAN+rVV10 single point, 42 runs: from 14 s (11 atoms, 200 k-points) to 71 s (22 atoms, 100 k-points) on 16 vCPUs (AMD EPYC), summing to 28 min.", "phonopy, phonon spectrum and thermal properties from given force constants (11 atoms): 2 s on 4 vCPUs (AMD EPYC).", "phonopy, phonon density of states from given force constants (11 atoms): 1 s on 4 vCPUs (AMD EPYC).", "Together these used 7.6 vCPU-hours."]}}